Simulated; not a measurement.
{"formula": "BaGa4Se7", "space_group": "Pc", "property": "Bader charges", "method": {"name": "r²SCAN+rVV10, with Bader's analysis of the density", "program": "our DFT code", "known_error": "In our tests on over 100 crystals, our DFT code's and VASP's mean charges of an element differed by 0.01 e in the median, and by about 0.3 e at most, in perchlorates, where our DFT code's match a calculation with all the electrons."}, "notes": ["Sites are numbered by element in the order of the structure's list, and are given only where an element's atoms differ by 0.05 e or more.", "A Bader charge is not an oxidation state: in a salt it's usually smaller, and in an alloy it also counts how the atoms share the space.", "Our own script averages the atoms' charges, and gives any maximum of the density on a bond between two like atoms of a non-metal or metalloid to those atoms.", "The remaining notes are on the crystal's structure and ground state.", "The gap in r²SCAN+rVV10 is typically 20 to 30% too narrow, by our tests."], "values": {"mean_charges_e": {"Ba": 1.56, "Ga": 1.06, "Se": -0.83}, "charges_of_unlike_sites_e": {"Se1": -0.85, "Se2": -0.79, "Se3": -0.83, "Se4": -0.83, "Se5": -0.79, "Se6": -0.86, "Se7": -0.84}, "mean_basin_volumes_Å3": {"Ba": 30.4, "Ga": 14.2, "Se": 32.4}}, "structure": {"cell": {"a": 7.648, "b": 6.523, "c": 14.711, "beta": 121.09}, "sites": [["Ba", "2a", 0, 0.1457, 0], ["Ga", "2a", 0.0737, 0.3431, 0.3194], ["Ga", "2a", 0.3287, 0.1359, 0.8219], ["Ga", "2a", 0.558, 0.3351, 0.3059], ["Ga", "2a", 0.5669, 0.4896, 0.0471], ["Se", "2a", 0.2387, 0.3928, 0.5048], ["Se", "2a", 0.2366, 0.481, 0.7373], ["Se", "2a", 0.4673, 0.0097, 0.2231], ["Se", "2a", 0.5622, 0.1339, 0.0082], ["Se", "2a", 0.7492, 0.4696, 0.7429], ["Se", "2a", 0.7826, 0.3514, 0.4929], ["Se", "2a", 0.9968, 0.0041, 0.7672]], "relaxed_in": "r²SCAN+rVV10", "starting_structure": "a measured one from the Crystallography Open Database"}, "ground_state": {"method": "r²SCAN+rVV10", "program": "our DFT code", "energy_above_hull_meV_per_atom": 2, "magnetic_order": "none"}, "run_times": {"this_property": ["Our DFT code, r²SCAN+rVV10 single point with Bader charges (24 atoms, 64 k-points): 45 s on 16 vCPUs (AMD EPYC)."]}}